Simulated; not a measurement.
{"film": "amorphous In–La oxide (In:La = 5:1)", "defect": "one added H", "series": "Added H atoms in amorphous In–La oxide (In:La = 5:1), from site to site", "method": "Plane-wave PAW DFT in our DFT code, at the one k-point (¼, ¼, ¼) and at the film's own fixed lattice. r²SCAN found the structures, with the middle of a smooth cutoff at 330 eV in the searches and then at 540 eV. HSE06, DD-PBE0 and HISS are single points at those structures, at 510 eV. DD-PBE0 has 1/ε∞ = 0.245 of exact exchange, by the film's calculated ε∞, and HISS is a double range-separated hybrid. An even number of electrons was relaxed without spin, and then tested for a lower magnetic state in r²SCAN, but in the hybrids only at saddles with a narrow gap. \"HSE06, relaxed\" is no single point, but has each structure converged again in HSE06. At each charge DFT relaxed starting structures about the site, and for a full shell that stayed there a learned potential proposed more. The lowest form at the site was taken, which needn't be the lowest in the cell. Where hops were searched, it then settled, step by step, into any lower minimum that it reaches with its electrons kept, either over less than 0.2 eV or, if that minimum is no hop away, by a way no higher than its lowest hop. Values are for the settled form unless they say otherwise. H was searched throughout one sphere, of radius 3.5 Å about an O, so its forms lie at different places. At +1 it's a hydroxyl. At −1 it was searched as H⁻ on metal, and separately as a hydroxyl beside two electrons that metals trap within 4.2 Å of the H, and a level takes the lower of those in each method unless it says otherwise. That second search mostly began by drawing two metals together as the O between them made way, or by making room for a lone pair on any Sn, Sb or Ge. It had no learned potential, hops or settling, so how fast its form arises is unknown, and charge 0 wasn't started from it. A hop moves an O or H by over 1.5 Å to another site, or changes what an H is bonded to. It keeps any trapped electrons at every minimum and saddle on its way, and in r²SCAN has a barrier back of at least 0.15 eV. Its barrier is r²SCAN's highest saddle over the start, with no zero-point energy or correction for images. Where it has several, those within 0.1 eV of that one were tested too, and some lower ones, as where its prefactor is large. Its rate adds the waiting time over any of them that lengthens the wait by a quarter or more in some method. An untested one may still be the slowest. A rate is along that one way, and counts no time in any minimum but the start. A hop's end may fall further. A single hop may be undone, so these aren't the activation energies of diffusion. Climbing-image nudged elastic bands (NEBs) ran towards the likeliest neighbouring minima. A saddle was sought at each hump, and any that converged was relaxed down both sides, until saddles, or NEBs with no hump, joined the two ends, or a few rounds had run. The lowest hops found are given, with each sort of end in turn. Rates are from harmonic transition-state theory with quantum modes and no thermal expansion, times Skodje and Truhlar's tunnelling factor for a parabolic barrier. A prefactor is one saddle's rate divided by exp(−barrier/kT), so it includes the zero-point energy, which the barrier leaves out. Every method's rate has r²SCAN's prefactor, in which any other mode within 15 cm⁻¹ of zero counts as 15. The modes are the whole cell's, at the lower cutoff. Structures and charges are r²SCAN's. A metal counts as bonded to O and to H within 2.65 and 2.45 Å for In and 3.2 and 2.9 Å for La. A bond to O is broken or made if it passes that by 0.15 Å on both sides. Coordinates are in Å from the O, the vacant site, the H or the middle of two H.", "film's_making": "The film is modelled by 6 cubic and periodic cells of 150 atoms, with no surface and no hydrogen of their own. They're fully oxidised (In at +3, La at +3), so no cation dopes them, and they have no carriers. A learned potential cooled each from a melt, at 30 K/ps from 1,900 to 700 K, at no pressure. Its cations began mixed at random, and cells so small can't show whether they would separate. r²SCAN relaxed the cells to zero pressure, though a cube keeps a shear stress, mostly of 1 to 2 GPa, and aged them: it put a vacancy (neutral, and +2) or a proton at each O, or a hydride beside each metal atom, relaxed, undid that and relaxed again, and kept forms that were over 0.04 eV lower with no O–O or metal–metal bond. A wider search can still find lower ones. A sputtered or ALD film isn't made so, and its structure may differ.", "known_errors": "A random sample of defects was repeated, across some tens of amorphous oxides of In or Sn with various other cations. At the same structures, 55 r²SCAN barriers differed in VASP by 0.04 eV (root mean square; 5% of their mean). Against the RPA at the same structures, 227 barriers differed by 14% of their mean in r²SCAN, 8% in HSE06, 7% in DD-PBE0 and 18% in HISS (root mean squares). On average r²SCAN's were 7% lower, and HISS's 7% higher. The following tests are of the same methods in amorphous In–Ga–Zn oxides, and not in this film. At 34 sites r²SCAN's search was repeated with twice the effort and another seed. Of their 50 lowest barriers, 37 stayed within 0.05 eV. The rest moved by a median of 24%, and three several-fold, mostly as the defect began in another form. At the full cutoff and with opposite finite differences, 12 hops' r²SCAN prefactors moved by 0.08 of a decade (root mean square; 20%), but the harmonic approximation itself wasn't tested. Converged again in cells eight times as large, in r²SCAN at the lower cutoff, 61 barriers moved by 0.10 eV (root mean square; 12% of their mean), and most where the defect rearranges the film widely. Nine more had saddles whose filled level lay over r²SCAN's conduction edge or within 0.3 eV of it, and at least four of those ionised. Even with their electrons kept at the defect, the nine fell by 25% on average (17% in HSE06 at those structures), and two by over 75%. ", "lab_check": "Nothing that this method gives for defects in this film has been checked against measurements. Against six measured amorphous oxides with Sn or Mg, HSE06's gaps were on average 31% too narrow, and HISS's and DD-PBE0's 12 and 15% off (root mean squares). What follows is of the same method in oxides of In, Ga and Zn alone. We found no measurement of single hops in a film, or of H⁻'s, so only H⁺'s long-range diffusion was tested. For H⁺ in crystalline In₂O₃, HSE06's diffusivity at 450 °C was 6 times the measured one, within our bar of 30 times, but its activation energy was 44% (0.21 eV) too high, which misses our bar of 25%. In amorphous InGaZnO₄, HSE06's diffusivity (a geometric mean of eight cells) was off from four measured ones by a factor of 12 (from the logarithms' root mean square), within the bar of 30, being about 12 times too low at 100 °C and 19 times too high at 400. Its activation energy was 54% (0.44 eV) over the slope through those four, which misses the bar of 25%, and the other methods' were 46 to 68% over. The search was widened after the first comparison, in which HSE06 had a factor of 14 and 61%. The four are from one study, by way of a later paper's figure, of films rich in H whose ratio we took to be 1:1:1, and don't lie on one line: deuterium's slope up to 200 °C is 0.89 eV, and H's from 300 °C is 1.29. In crystalline ZnO, where we set no bar as measured slopes disagree, HSE06's diffusivity at 300 °C was about 85 times two measured ones, which traps may lower. Models of films' anneals and transistors' drift that were built on like calculations have missed their tests against measurements.", "cell": {"atoms": "In50 La10 O90", "side_Å": 12.75, "film's_density_g/cm³": 6.82}, "site": "cell 3, site 96, an O that was chosen at random, apart from its cell's others", "charges": [{"charge": "+1", "start": {"hydrogen_is": "a hydroxyl", "hydrogen": [{"nearest_O_Å": 0.987, "next_O_Å": 1.84, "between_those_O_Å": 2.8, "nearest_O's_metals": "In at 2.28 Å (6 O), In at 2.35 Å (6 O), La at 2.79 Å (7 O), La at 2.85 Å (7 O)", "Bader_charge_e": 0.59}]}, "search": "17 relaxations at neighbouring places, 29 NEBs and 41 saddles", "hops": [{"hop": "the proton moves to another O", "saddles_on_the_way": 2, "at_the_highest": "H turns on its O", "H_moves_Å": [3.17], "film's_change": {"furthest_move": "O by 0.44 Å"}, "saddle": {"its_unstable_mode_moves_most": "H", "hydrogen": [{"nearest_O_Å": 0.963, "next_O_Å": 2.01, "between_those_O_Å": 2.68, "nearest_O's_metals": "In at 2.23 Å (6 O), La at 2.50 Å (7 O), La at 2.82 Å (7 O)", "Bader_charge_e": 0.51}], "atoms_within_3.5_Å_of_the_moving_H_xyz": "H 0.00 0.00 0.00; O 0.38 0.29 0.83; O -1.20 -1.61 -0.21; In 0.19 -1.86 1.40; In 1.47 -0.65 -1.72; La -2.18 1.07 -0.05; O 1.59 -2.32 -0.28; O -0.33 -0.66 -2.77; O 1.06 1.48 -2.24; O -1.03 3.06 0.81; La 0.58 1.94 2.70; O -3.13 -0.32 1.49", "imaginary_wavenumber_cm⁻¹": 297}, "end": {"hydrogen_is": "a hydroxyl", "hydrogen": [{"nearest_O_Å": 0.98, "next_O_Å": 1.82, "between_those_O_Å": 2.68, "nearest_O's_metals": "In at 2.10 Å (5 O), In at 2.26 Å (6 O), In at 2.29 Å (6 O)", "Bader_charge_e": 0.55}]}, "end_over_the_start_eV": {"r²SCAN": 0.77, "HSE06": 0.73, "DD-PBE0": 0.74, "HISS": 0.73, "HSE06, relaxed": 0.73}, "barrier_eV": {"r²SCAN": 0.98, "HSE06": 0.91, "DD-PBE0": 0.92, "HISS": 0.9, "HSE06, relaxed": 0.9}, "barrier's_range_across_methods": {"eV": 0.08, "percent_of_their_mean": 8}, "zero-point_change_eV": 0.0, "other_saddles_that_slow_it": [{"over_r²SCAN's_highest_eV": {"r²SCAN": -0.04, "HSE06": 0.0, "DD-PBE0": 0.0, "HISS": 0.04}, "imaginary_wavenumber_cm⁻¹": 866, "zero-point_change_eV": -0.09, "prefactor_THz": {"100 °C": 100.0, "250 °C": 43.0, "400 °C": 27.0}}], "rates": {"100 °C": {"prefactor_THz": 3.7, "log10_of_the_rate_per_second": {"r²SCAN": -0.7, "HSE06": 0.2, "DD-PBE0": 0.2, "HISS": 0.3, "HSE06, relaxed": 0.3}, "range_in_decades": 1.0, "H's_rate_over_D's": 1.2}, "250 °C": {"prefactor_THz": 4.1, "log10_of_the_rate_per_second": {"r²SCAN": 3.1, "HSE06": 3.8, "DD-PBE0": 3.7, "HISS": 3.8, "HSE06, relaxed": 3.9}, "range_in_decades": 0.7, "H's_rate_over_D's": 1.2}, "400 °C": {"prefactor_THz": 4.4, "log10_of_the_rate_per_second": {"r²SCAN": 5.3, "HSE06": 5.8, "DD-PBE0": 5.7, "HISS": 5.7, "HSE06, relaxed": 5.8}, "range_in_decades": 0.6, "H's_rate_over_D's": 1.2}}, "notes": ["Its rates, and H's over D's (in r²SCAN), count the other saddle given too, while the barrier and the prefactor beside them are those of r²SCAN's highest alone. A height over it is from single points at both saddles, as the search left them, with spin tested only at a narrow gap. Relaxed HSE06 takes HSE06's."]}, {"hop": "the proton moves to another O", "saddles_on_the_way": 1, "H_moves_Å": [2.83], "film's_change": {"furthest_move": "O by 0.38 Å"}, "saddle": {"its_unstable_mode_moves_most": "H", "hydrogen": [{"nearest_O_Å": 1.185, "next_O_Å": 1.33, "between_those_O_Å": 2.48, "nearest_O's_metals": "In at 2.08 Å (5 O), In at 2.25 Å (5 O), In at 2.50 Å (6 O)", "Bader_charge_e": 0.59}], "atoms_within_3.5_Å_of_the_moving_H_xyz": "H 0.00 0.00 0.00; O 0.19 0.38 -1.11; O -0.18 -0.84 1.02; In 0.66 -2.03 -0.68; In 1.95 1.46 -1.31; La -2.67 -0.41 0.61; O -1.05 -1.89 -1.90; O -1.73 1.69 1.64; In -1.44 0.20 -2.66; O 0.82 3.04 0.19; O 2.75 -1.72 -0.24; La -0.08 0.57 3.39", "imaginary_wavenumber_cm⁻¹": 1117}, "end": {"hydrogen_is": "a hydroxyl", "hydrogen": [{"nearest_O_Å": 0.974, "next_O_Å": 2.28, "between_those_O_Å": 2.94, "nearest_O's_metals": "In at 2.11 Å (4 O), In at 2.30 Å (5 O), In at 2.58 Å (6 O)", "Bader_charge_e": 0.58}]}, "end_over_the_start_eV": {"r²SCAN": 0.65, "HSE06": 0.64, "DD-PBE0": 0.64, "HISS": 0.66, "HSE06, relaxed": 0.63}, "barrier_eV": {"r²SCAN": 1.05, "HSE06": 1.11, "DD-PBE0": 1.11, "HISS": 1.24, "HSE06, relaxed": 1.1}, "barrier's_range_across_methods": {"eV": 0.19, "percent_of_their_mean": 17}, "zero-point_change_eV": -0.15, "rates": {"100 °C": {"prefactor_THz": 2500.0, "log10_of_the_rate_per_second": {"r²SCAN": 1.3, "HSE06": 0.5, "DD-PBE0": 0.4, "HISS": -1.4, "HSE06, relaxed": 0.6}, "range_in_decades": 2.6, "H's_rate_over_D's": 5.8}, "250 °C": {"prefactor_THz": 540.0, "log10_of_the_rate_per_second": {"r²SCAN": 4.7, "HSE06": 4.1, "DD-PBE0": 4.1, "HISS": 2.8, "HSE06, relaxed": 4.2}, "range_in_decades": 1.9, "H's_rate_over_D's": 3.2}, "400 °C": {"prefactor_THz": 260.0, "log10_of_the_rate_per_second": {"r²SCAN": 6.6, "HSE06": 6.1, "DD-PBE0": 6.1, "HISS": 5.1, "HSE06, relaxed": 6.2}, "range_in_decades": 1.5, "H's_rate_over_D's": 2.5}}}, {"hop": "the proton moves to another O", "saddles_on_the_way": 1, "H_moves_Å": [2.47], "film's_change": {"furthest_move": "In by 0.72 Å", "move_over_0.5_Å": "1 In", "bonds_broken": "1 In–O", "bonds_made": "2 In–O"}, "saddle": {"its_unstable_mode_moves_most": "H", "hydrogen": [{"nearest_O_Å": 1.248, "next_O_Å": 1.26, "between_those_O_Å": 2.48, "nearest_O's_metals": "In at 2.17 Å (5 O), In at 2.51 Å (6 O), La at 2.72 Å (8 O), La at 2.73 Å (7 O)", "Bader_charge_e": 0.57}], "atoms_within_3.5_Å_of_the_moving_H_xyz": "H 0.00 0.00 0.00; O -0.66 1.04 0.21; O 0.42 -1.19 0.04; La -2.10 -1.06 -0.75; La 0.80 0.16 2.35; In -0.54 2.86 -0.95; O 1.19 -0.12 -2.83; In 1.41 -2.06 -1.84; O 1.65 2.63 -1.10; O 3.09 -0.25 1.50", "imaginary_wavenumber_cm⁻¹": 1283}, "end": {"hydrogen_is": "a hydroxyl", "hydrogen": [{"nearest_O_Å": 0.976, "next_O_Å": 2.19, "between_those_O_Å": 2.84, "nearest_O's_metals": "In at 2.15 Å (5 O), La at 2.71 Å (8 O), La at 2.88 Å (7 O)", "Bader_charge_e": 0.57}]}, "end_over_the_start_eV": {"r²SCAN": 0.67, "HSE06": 0.68, "DD-PBE0": 0.68, "HISS": 0.69, "HSE06, relaxed": 0.67}, "barrier_eV": {"r²SCAN": 1.08, "HSE06": 1.12, "DD-PBE0": 1.13, "HISS": 1.24, "HSE06, relaxed": 1.13}, "barrier's_range_across_methods": {"eV": 0.15, "percent_of_their_mean": 14}, "zero-point_change_eV": -0.14, "rates": {"100 °C": {"prefactor_THz": 4300.0, "log10_of_the_rate_per_second": {"r²SCAN": 1.0, "HSE06": 0.5, "DD-PBE0": 0.4, "HISS": -1.1, "HSE06, relaxed": 0.4}, "range_in_decades": 2.1, "H's_rate_over_D's": 7.1}, "250 °C": {"prefactor_THz": 790.0, "log10_of_the_rate_per_second": {"r²SCAN": 4.5, "HSE06": 4.1, "DD-PBE0": 4.1, "HISS": 3.0, "HSE06, relaxed": 4.0}, "range_in_decades": 1.5, "H's_rate_over_D's": 3.5}, "400 °C": {"prefactor_THz": 370.0, "log10_of_the_rate_per_second": {"r²SCAN": 6.4, "HSE06": 6.2, "DD-PBE0": 6.1, "HISS": 5.3, "HSE06, relaxed": 6.1}, "range_in_decades": 1.2, "H's_rate_over_D's": 2.6}}}]}, {"charge": "−1", "start": {"hydrogen_is": "H on metal", "hydrogen": [{"nearest_O_Å": 2.624, "its_metals": "In at 1.86 Å (5 O), In at 2.24 Å (5 O), La at 2.54 Å (6 O)", "Bader_charge_e": -0.5}]}, "search": "22 relaxations at neighbouring places, 17 NEBs and 23 saddles", "ionising": "It can give electrons to the conduction band, as it becomes a hydroxyl. In r²SCAN the lowest such way found has its top 1.15 eV over the start. That is only an upper bound, and has no rate, since the band lies well over its true edge at this k-point.", "hops": [{"hop": "H moves among the metals", "saddles_on_the_way": 1, "H_moves_Å": [2.46], "film's_change": {"furthest_move": "O by 2.38 Å", "move_over_0.5_Å": "2 O and 2 In", "bonds_broken": "4 In–O and 2 La–O", "bonds_made": "3 In–O"}, "saddle": {"its_unstable_mode_moves_most": "O", "hydrogen": [{"nearest_O_Å": 2.269, "its_metals": "In at 1.76 Å (5 O), La at 2.39 Å (7 O)", "Bader_charge_e": -0.41}], "moving_O's_metals": "In at 2.09 Å (5 O), In at 2.20 Å (6 O), La at 2.26 Å (7 O)", "atoms_within_3.5_Å_of_the_moving_O_xyz": "O 0.00 0.00 0.00; In -0.48 1.22 -1.63; In 0.79 -0.05 2.06; La 0.44 -2.09 -0.74; H -1.57 -1.90 0.52; O 0.34 2.60 -0.22; In -2.34 -0.60 1.42; O 0.83 -2.15 1.70; O 2.60 0.68 1.42; O -2.37 1.57 1.11; O 0.47 -0.02 -3.04; In 2.42 2.14 -0.15; O 0.33 2.06 2.69; O -2.52 0.99 -2.05; O -0.92 -0.55 3.31", "imaginary_wavenumber_cm⁻¹": 81}, "end": {"hydrogen_is": "H on metal", "hydrogen": [{"nearest_O_Å": 2.122, "its_metals": "In at 1.82 Å (5 O), La at 2.38 Å (7 O), In at 2.40 Å (6 O)", "Bader_charge_e": -0.45}]}, "end_over_the_start_eV": {"r²SCAN": 0.63, "HSE06": 0.59, "DD-PBE0": 0.6, "HISS": 0.7, "HSE06, relaxed": 0.59}, "barrier_eV": {"r²SCAN": 0.8, "HSE06": 0.77, "DD-PBE0": 0.77, "HISS": 0.89, "HSE06, relaxed": 0.76}, "barrier's_range_across_methods": {"eV": 0.12, "percent_of_their_mean": 15}, "zero-point_change_eV": 0.01, "rates": {"100 °C": {"prefactor_THz": 1.4, "log10_of_the_rate_per_second": {"r²SCAN": 1.4, "HSE06": 1.7, "DD-PBE0": 1.7, "HISS": 0.2, "HSE06, relaxed": 1.8}, "range_in_decades": 1.7, "H's_rate_over_D's": 0.9}, "250 °C": {"prefactor_THz": 1.6, "log10_of_the_rate_per_second": {"r²SCAN": 4.5, "HSE06": 4.8, "DD-PBE0": 4.8, "HISS": 3.7, "HSE06, relaxed": 4.8}, "range_in_decades": 1.2, "H's_rate_over_D's": 0.9}, "400 °C": {"prefactor_THz": 1.7, "log10_of_the_rate_per_second": {"r²SCAN": 6.3, "HSE06": 6.4, "DD-PBE0": 6.4, "HISS": 5.6, "HSE06, relaxed": 6.5}, "range_in_decades": 0.9, "H's_rate_over_D's": 1.0}}}, {"hop": "from H on metal to a hydroxyl", "saddles_on_the_way": 1, "H_moves_Å": [1.77], "film's_change": {"furthest_move": "O by 0.36 Å"}, "saddle": {"its_unstable_mode_moves_most": "H", "hydrogen": [{"nearest_O_Å": 1.413, "next_O_Å": 2.47, "between_those_O_Å": 2.83, "nearest_O's_metals": "In at 2.16 Å (6 O), In at 2.17 Å (5 O), In at 2.20 Å (5 O)", "its_metals": "In at 2.28 Å (5 O), In at 2.32 Å (5 O)", "Bader_charge_e": -0.05}], "atoms_within_3.5_Å_of_the_moving_H_xyz": "H 0.00 0.00 0.00; O 0.46 1.23 -0.52; In -1.77 -1.09 0.93; In 1.19 -0.82 1.81; O -2.08 1.11 0.72; In 0.02 0.57 -2.53; O 1.55 -0.74 -2.06; In -0.50 2.47 0.96; O 0.72 1.36 2.27; In 2.66 1.23 -0.64; O 2.92 -0.18 0.91; La 0.98 -2.72 -1.16; O -2.07 0.35 -2.56; O -0.56 -1.27 3.01; O 1.24 -2.85 1.23", "imaginary_wavenumber_cm⁻¹": 1405}, "end": {"hydrogen_is": "a hydroxyl", "hydrogen": [{"nearest_O_Å": 0.983, "next_O_Å": 2.48, "between_those_O_Å": 2.78, "nearest_O's_metals": "In at 2.21 Å (6 O), In at 2.26 Å (5 O), In at 2.29 Å (6 O)", "Bader_charge_e": 0.52}], "trapped_electrons": {"of_the_highest_filled_level": "In with 4 O has 25% (and gains 0.87 e), In with 5 O has 6% (and gains 0.24 e)", "closest_of_those_metals": "In–In at 3.04 Å, against 3.21 in the perfect film"}}, "end_over_the_start_eV": {"r²SCAN": 0.91, "HSE06": 0.86, "DD-PBE0": 0.86, "HISS": 1.07, "HSE06, relaxed": 0.85}, "barrier_eV": {"r²SCAN": 1.68, "HSE06": 1.68, "DD-PBE0": 1.69, "HISS": 1.97, "HSE06, relaxed": 1.68}, "barrier's_range_across_methods": {"eV": 0.3, "percent_of_their_mean": 17}, "zero-point_change_eV": -0.07, "rates": {"100 °C": {"prefactor_THz": 1000.0, "log10_of_the_rate_per_second": {"r²SCAN": -7.6, "HSE06": -7.7, "DD-PBE0": -7.9, "HISS": -11.6, "HSE06, relaxed": -7.7}, "range_in_decades": 4.0, "H's_rate_over_D's": 5.2}, "250 °C": {"prefactor_THz": 250.0, "log10_of_the_rate_per_second": {"r²SCAN": -1.7, "HSE06": -1.8, "DD-PBE0": -1.9, "HISS": -4.6, "HSE06, relaxed": -1.8}, "range_in_decades": 2.9, "H's_rate_over_D's": 2.3}, "400 °C": {"prefactor_THz": 160.0, "log10_of_the_rate_per_second": {"r²SCAN": 1.7, "HSE06": 1.6, "DD-PBE0": 1.5, "HISS": -0.6, "HSE06, relaxed": 1.6}, "range_in_decades": 2.2, "H's_rate_over_D's": 1.8}}}]}], "note_on_the_runs": "A run of rough relaxations has up to four, with the time of all and the steps of the longest.", "run_times": ["rough r²SCAN relaxations of a search, in our DFT code, 11 runs (151 atoms): 289 to 1,143 s each on 4 vCPUs (AMD EPYC, AMD EPYC 9755, Intel Xeon).", "rough r²SCAN bands, with their saddles and descents, in our DFT code, 46 runs (151 atoms): 180 to 5,441 s each on 4 vCPUs (AMD EPYC, AMD EPYC 9755, Intel Xeon).", "r²SCAN saddle search and single point, in our DFT code, 6 runs (151 atoms): 232 to 370 s each on 8 vCPUs (AMD EPYC 9755).", "single points in HSE06, DD-PBE0, HISS, with the search for lower states, in our DFT code, 10 runs (151 atoms): 37 to 51 s each on one H100.", "HSE06 saddle search and single point, in our DFT code, 5 runs (151 atoms): 29 to 31 s each on one H100.", "r²SCAN relaxation and single point, in our DFT code, 5 runs (151 atoms): 187 to 223 s each on 8 vCPUs (AMD EPYC 9755).", "HSE06 relaxation and single point, in our DFT code, 5 runs (151 atoms): 21 to 40 s each on one H100.", "the whole cell's rough r²SCAN force constants, by finite differences, in our DFT code, 8 runs (151 atoms): 153 to 217 s each on one H100.", "single points in r²SCAN, HSE06, DD-PBE0, HISS, with the search for lower states, in our DFT code, 2 runs (151 atoms): 46 s each on one H100."]}